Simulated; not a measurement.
{"formula": "Ca2Ag2In", "space_group": "P4/mbm", "property": "optical response and colour of a metal", "method": {"name": "r²SCAN", "program": "dft", "known_error": "In our tests on 21 metals, its reflectance near 633 nm missed the measured one by 4 percentage points in the median, but by 19 to 28 in copper, TiN and AuAl₂, and in an earlier test by 38 in VN."}, "notes": ["The spectrum is that of independent particles, without local fields or spin–orbit coupling. The free electrons' damping isn't calculated, but taken as 0.1 eV. The transitions between bands are smeared by 0.1 eV, and their lifetimes, which would smooth peaks and dips, are left out.", "A reflectance is a flat surface's at normal incidence, and the colour is that of its mirror reflection in daylight. They and ε are means over polarisations. The film is free-standing and has that mean ε, and the sunlight is AM1.5G. The sphere is far smaller than the wavelength, and a value for a range is a mean over photon energy. The dip is the lowest clear local minimum from 390 to 750 nm, and its place is only rough.", "r²SCAN puts the filled d bands of Ag too high, so any transitions from them begin too low, in a true metal by some tenths of an eV.", "The lowest plasmon is taken as the first energy at which ε₁ rises through zero with an ε₂ under 2, or under 5 if that zero is sharp. The strongest peak of energy loss can lie far higher. Over 8 eV ε₁ often grazes zero, so the plasmon can be many eV wide, and another zero could have counted. Its energy hasn't been tested against measurement."], "caution": "The crystal's structure or ground state is in some doubt; see the notes after the results.", "structure": {"cell": {"a": 7.849, "c": 4.077}, "sites": [["Ca", "4g", 0.178, 0.678, 0], ["Ag", "4h", 0.3756, 0.8756, 0.5], ["In", "2b", 0, 0, 0.5]], "relaxed_in": "r²SCAN", "starting_structure": "a calculated one from the Alexandria database"}, "values": {"unscreened_plasma_energy_of_free_electrons_eV": 4.69, "least_unscreened_plasma_energy_over_polarisations_eV": 4.33, "polarisation_of_plasmon_and_onset": "along c", "lowest_plasmon_eV": 10.49, "interband_onset_eV": null, "reflectance_percent": {"450 nm": 58, "550 nm": 66, "633 nm": 64, "650 nm": 66}, "permittivity_at_633_nm": {"ε1": -8.9, "ε2": 11}, "dip_in_reflectance": {"wavelength_nm": 600, "reflectance_percent": 60}, "interband_ε2": {"0.5 eV": 79, "0.75 eV": 42, "1 eV": 23, "1.25 eV": 22, "1.5 eV": 14, "2 eV": 11, "3 eV": 5.2, "5 eV": 3.5}, "plasmonic_quality_−ε1/ε2_at_633_nm": 0.83, "colour_CIELAB": {"L*": 84, "a*": -7, "b*": 5, "C*": 9}, "sunlight_absorbed_by_an_opaque_piece_percent": 29, "daylight_through_a_10_nm_film_percent": 36, "width_of_hyperbolic_range_eV": 0.0, "absorption_of_a_small_sphere_in_water_um2_per_um3": {"400 to 700 nm": 33, "700 to 1350 nm": 5.3}, "mean_interband_ε2_from_800_to_2500_nm": 31}, "ground_state": {"method": "r²SCAN", "program": "dft", "energy_above_hull_meV_per_atom": 38, "magnetic_order": "none"}, "notes_on_the_results": {"notes": ["The free electrons' plasma energy is 4.69 eV (4.3 across c and 5.4 along c). The plasmon is given for light polarised along c, where the crystal conducts best. That polarisation's ε₁ first rises through zero at 4.91 eV, but with an ε₂ of 3.0 that is too damped to count as a plasmon. With such a loss a zero counts only if its width is under a fifth of its energy, and this one's width is 2.43 eV. The lowest zero that is sharp, or has little loss, is the plasmon at 10.49 eV.", "For light polarised along c, the ε₂ of the transitions between bands is already over 1 at 0.3 eV, the lowest energy that is looked at, so no onset is given. A clear window, in which it stays under 1 just above the plasmon, is looked for only where the plasmon lies under 5 eV.", "At 633 nm, by axis, ε is −11 + 12i across c and −4.8 + 7.3i along c. Depending on the polarisation, it reflects 68% across c and 55% along c, a contrast of 13 points.", "Between 0.5 and 5 eV, a small sphere of it in water absorbs with its most prominent peak at 4.08 eV, where its cross-section for each volume is 117 μm² per μm³ and ε is −2.5 + 3.1i for the polarisation that absorbs most. The sphere's plasmon needs ε₁ near −3.5 and a small ε₂.", "From 6.17 eV to 6.55 eV, ε₁ is negative for one polarisation and positive for another, and that is the widest of several such stretches. But to count as hyperbolic it has to be larger in size than ε₂ in both, and no such range is 0.05 eV wide. Within that stretch it comes nearest at 6.40 eV, where ε is −0.68 + 2.9i across c and 0.33 + 2.9i along c.", "The remaining notes are on the crystal's structure and ground state.", "The crystal lies 38 meV per atom above another structure of this formula, one built by analogy with a form of LiCa₂Ag₂, in space group C2/c."]}, "run_times": {"this_property": ["r²SCAN single point with independent-particle optics (10 atoms, 224 k-points, 112-point k-mesh for the optics, 163 bands, k·p interpolation between the k-points): 1.8 min on 4 vCPUs (AMD EPYC)."]}}